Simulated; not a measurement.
{"material": "amorphous Si₉₂B₈ oxynitride with 59% N", "nominal_atomic_percent": {"B": 3.18, "N": 35.53, "O": 24.69, "Si": 36.6}, "how_its_cells_were_made": "The learned potential PET-MAD-S 1.6 cooled 6 melts of about 99 atoms (starting temperature 4000 to 4300 K) at 110 to 120 K/ps, with its pressure corrected to DFT's, to 45% of their starting temperature, and then to 300 K in a few ps. VASP, in r²SCAN+rVV10 without spin, then relaxed each glass's atoms and volume at 0 K. Springs kept the hot anions from pairing. So fast a quench leaves more disorder than a real glass has, and the composition may really crystallise or unmix.", "cell": "Number 3 of 6. One cell's values scatter about the glass's.", "atoms_in_the_cell": {"B": 3, "N": 35, "O": 24, "Si": 36}, "structure": {"method": "A learned potential's quench, last relaxed in r²SCAN+rVV10 by our DFT code.", "cubic_cell_side_angstrom": 10.321, "positions_angstrom": {"B": [[9.58, 10.04, 8.68], [6.84, 5.52, 9.54], [9.46, 3.79, 2.08]], "N": [[7.51, 0.5, 2.57], [2.19, 0.13, 6.55], [8.85, 1.34, 4.96], [7.62, 8.13, 1.3], [5.95, 4.75, 8.62], [8.76, 4.68, 3.0], [4.71, 1.37, 5.41], [4.73, 9.38, 6.83], [9.92, 0.96, 7.69], [0.22, 9.06, 8.4], [6.07, 9.5, 9.73], [9.44, 4.64, 5.43], [1.68, 5.12, 6.06], [7.98, 2.98, 7.11], [1.36, 4.74, 3.24], [1.84, 6.88, 8.18], [9.61, 6.6, 7.24], [10.04, 2.5, 2.42], [0.23, 7.01, 4.0], [2.11, 8.7, 2.67], [8.39, 9.86, 9.41], [1.84, 3.62, 0.65], [0.0, 4.08, 8.31], [4.82, 8.0, 1.52], [2.5, 6.44, 0.81], [4.29, 7.56, 9.15], [6.17, 5.81, 2.91], [6.59, 3.64, 4.78], [3.34, 4.79, 8.97], [6.38, 3.35, 2.12], [1.95, 1.02, 1.47], [4.21, 6.34, 6.84], [1.09, 2.63, 5.04], [6.68, 7.97, 7.15], [7.93, 4.48, 9.59]], "O": [[7.35, 6.92, 9.3], [10.04, 6.47, 9.8], [3.16, 6.67, 3.37], [2.03, 2.37, 8.49], [7.45, 0.28, 7.02], [7.25, 1.54, 0.44], [10.13, 9.17, 5.8], [8.81, 9.16, 3.63], [2.28, 7.76, 5.54], [10.03, 9.65, 1.46], [9.85, 4.37, 0.9], [6.38, 1.9, 8.64], [3.88, 4.48, 1.86], [10.29, 1.94, 10.05], [4.64, 3.58, 6.82], [3.93, 2.22, 10.14], [7.21, 5.46, 6.56], [6.02, 5.78, 0.54], [4.9, 1.03, 1.82], [3.49, 9.88, 0.1], [3.67, 3.79, 4.5], [8.19, 7.37, 5.16], [0.63, 0.33, 3.66], [6.68, 9.69, 4.85]], "Si": [[6.43, 1.64, 1.81], [2.51, 6.52, 6.6], [7.1, 4.39, 3.33], [10.11, 5.29, 3.92], [2.83, 3.3, 9.6], [4.65, 8.78, 10.27], [3.57, 1.01, 0.86], [6.39, 9.5, 6.43], [7.83, 4.13, 5.87], [7.45, 8.43, 9.88], [0.09, 5.03, 6.81], [2.04, 3.94, 4.73], [8.53, 1.45, 6.64], [4.94, 7.77, 7.52], [0.75, 9.93, 6.94], [0.23, 7.32, 8.48], [0.41, 2.4, 8.54], [4.56, 4.88, 7.74], [5.43, 4.7, 1.73], [8.49, 9.47, 1.98], [2.95, 6.41, 9.44], [0.83, 2.3, 1.1], [7.04, 3.43, 8.52], [6.96, 0.62, 9.48], [7.85, 0.21, 4.17], [0.07, 1.82, 4.06], [3.22, 7.53, 1.96], [3.75, 0.33, 6.22], [9.55, 4.88, 9.71], [6.27, 7.08, 1.76], [9.53, 8.12, 4.74], [1.14, 10.04, 2.26], [4.88, 3.02, 5.31], [2.27, 4.88, 1.73], [7.94, 6.87, 6.7], [1.9, 7.54, 3.98]]}}, "density": {"method": "The volume that VASP's r²SCAN+rVV10 gave after the learned potential's quench.", "known_error": "It was 4% from the measured density (root mean square) in 45 oxide glasses and dense films.", "g_per_cm3": 2.9}, "thermal_conductivity": {"method": "Calculated by the harmonic theory of Allen and Feldman, in r²SCAN+rVV10 without spin, by our plane-wave PAW DFT code. That relaxed the cell's atoms again at its volume, to 0.003 eV/Å, and found its force constants by perturbation theory, at 500 eV and Γ. They were interpolated to 4×4×4 wavevectors, with the long-ranged forces of the Born charges. A mode's diffusivity sums its couplings to the others by the heat flux, and we gave that sum's delta function a Gaussian's standard deviation of 1.8 meV, which is four spacings of the lower half of the modes. The modes have Bose–Einstein statistics, and the structure is frozen at every temperature. Anharmonicity, the long free paths of sound waves, any electrons' heat and a film's interfaces are left out.", "known_error": "It usually reads low, and it failed its check on films. For about 55 bulk oxide glasses at room temperature, it gave a median 0.8 of the measured value, and 0.65 to 1.1 for eight in ten. About a quarter of those were measured as diffusivities, which we multiplied by our own heat capacities. For 19 oxide and nitride films the median was 0.8 too, but that range was 0.5 to 1.6, and it predicted the changes between one laboratory's films no better than assuming none. In–Zn and In–Ga–Zn oxides read 0.45 to 0.75, and no oxide of Hf or Zr could be checked. Other temperatures are nearly unchecked, and the cold values can be much lower still, as Si₃N₄'s was at 100 K.", "cautions": ["Some of these results are doubtful; see the notes after them."], "at_300_k_w_per_m_k": 1.31, "along_x_y_and_z_at_300_k_w_per_m_k": [1.37, 1.42, 1.14], "by_temperature_w_per_m_k": {"100 K": 0.493, "150 K": 0.787, "200 K": 1.01, "250 K": 1.18, "300 K": 1.31, "400 K": 1.49, "500 K": 1.59, "600 K": 1.66}, "notes_on_the_results": {"cautions": ["In this cell, halving or doubling the Gaussian changes the value at 100 K by 14%."]}}, "dielectric_response": {"method": "Perturbation theory in r²SCAN+rVV10 by our DFT code, on a shifted 2×2×2 mesh, with the ions' part from the harmonic modes at Γ. One soft mode can dominate that part in a cell.", "known_error": "These weren't themselves checked against measurements. In 356 oxide cells both constants were a median 2% above those of a method in VASP, whose static constant erred by about 25% against measured oxides. That one was 1.6 to 1.8 times too high for five of nine films with much La or Zr, and only 0.4 to 0.6 of the four highest measured constants, those of Nb₂O₅, SrTa₂O₆, LaLuO₃ and a bismuth borate.", "electronic_dielectric_constant": 3.45, "static_dielectric_constant": 6.96, "mean_born_charges_e": {"B": 2.26, "N": -2.27, "O": -1.92, "Si": 3.3}}, "run_times": ["r²SCAN+rVV10 relaxation, perturbation theory with a field and Allen–Feldman sums in our DFT code (98 atoms): 291 s on 16 vCPUs (AMD EPYC)."]}